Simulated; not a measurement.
{"formula": "C10H5BrO3", "space_group": "P-1", "property": "relaxed structure and formation energy", "method": {"name": "r²SCAN+rVV10", "program": "dft", "known_error": "On molecular and organic crystals with hydrogen in our tests, none with a Hubbard U, it put 14 formation energies 0.1 eV per atom below their measured enthalpies, and made volumes 5% too small, on average. Its competing phases and elements may have used any of our builds. Put on one zero, their energies agreed within 0.13 meV per atom in nine of ten, but about one magnetic run in fifty ended in another state."}, "notes": ["The hull is built from a list of measured and predicted phases of these elements, in the same method. Most of those were relaxed by a learned potential and then loosely by DFT, which in a few left the potential's cell as it was.", "The formation energy leaves out zero-point energy, which matters with so much hydrogen.", "The cohesive energy is relative to free atoms, and not to free molecules.", "An organic compound can lie far above the hull and still keep, since its bonds change only over high barriers.", "The groups are judged by their atoms' distances, and leave out bonds to metals.", "A label such as C1 counts that element's sites, in the structure's order.", "The formation energy is relative to graphite, H₂ molecules, O₂ molecules and solid Br₂.", "Our list of phases has no other structure of this formula, so none was compared.", "In a crystal of molecules, the gap in r²SCAN+rVV10 was typically 35 to 45% narrower than by G₀W₀ in our tests."], "structure": {"cell": {"a": 6.511, "b": 6.762, "c": 10.261, "alpha": 71.81, "beta": 85.69, "gamma": 71.64}, "sites": [["C", "2i", 0.0297, 0.1875, 0.3378], ["C", "2i", 0.0412, 0.3054, 0.6866], ["C", "2i", 0.0651, 0.2691, 0.8342], ["C", "2i", 0.0747, 0.7416, 0.9358], ["C", "2i", 0.1234, 0.7118, 0.0796], ["C", "2i", 0.1395, 0.2013, 0.1088], ["C", "2i", 0.1857, 0.7534, 0.7059], ["C", "2i", 0.1936, 0.1625, 0.2448], ["C", "2i", 0.2393, 0.7191, 0.8405], ["C", "2i", 0.266, 0.2203, 0.8885], ["H", "2i", 0.0699, 0.1659, 0.4429], ["H", "2i", 0.1277, 0.6384, 0.3523], ["H", "2i", 0.3613, 0.1163, 0.277], ["H", "2i", 0.4056, 0.6707, 0.8759], ["H", "2i", 0.4107, 0.21, 0.8282], ["O", "2i", 0.1936, 0.2768, 0.6106], ["O", "2i", 0.3079, 0.6766, 0.1212], ["O", "2i", 0.3078, 0.1833, 0.0199], ["Br", "2i", 0.4062, 0.7187, 0.5767]], "relaxed_in": "r²SCAN+rVV10", "before_relaxation": {"source": "a measured one from the Crystallography Open Database", "space_group": "P-1", "cell": {"a": 6.574, "b": 6.967, "c": 10.35, "alpha": 71.02, "beta": 85.53, "gamma": 70.67}, "sites": [["C", "2i", 0.0287, 0.1952, 0.3394], ["C", "2i", 0.0462, 0.2943, 0.6932], ["C", "2i", 0.0687, 0.264, 0.8402], ["C", "2i", 0.0731, 0.7422, 0.9316], ["C", "2i", 0.1203, 0.717, 0.0747], ["C", "2i", 0.1393, 0.2048, 0.1128], ["C", "2i", 0.1855, 0.7494, 0.7044], ["C", "2i", 0.1918, 0.1709, 0.2478], ["C", "2i", 0.2379, 0.7195, 0.8376], ["C", "2i", 0.2668, 0.219, 0.8943], ["H", "2i", 0.0614, 0.1744, 0.4318], ["H", "2i", 0.095, 0.6618, 0.345], ["H", "2i", 0.3378, 0.1315, 0.2765], ["H", "2i", 0.3838, 0.6841, 0.8653], ["H", "2i", 0.3846, 0.21, 0.8347], ["O", "2i", 0.1969, 0.2664, 0.6186], ["O", "2i", 0.3011, 0.6849, 0.1165], ["O", "2i", 0.3085, 0.1862, 0.0256], ["Br", "2i", 0.4055, 0.7147, 0.5771]]}}, "values": {"formation_energy_eV_per_atom": -0.193, "energy_above_hull_meV_per_atom": 308, "cohesive_energy_eV_per_atom": 5.39, "band_gap_eV": 2.66, "gap_is_direct": false, "least_direct_gap_eV": 2.78, "density_g_per_cm3": 2.06, "volume_Å3_per_atom": 10.72, "magnetic_order": "none", "covalent_groups_of_non_metals_per_formula_unit": {"C10H5BrO3": 1}, "dimensions_of_bonding": 0, "is_polar": false, "nearest_neighbours_Å": {"C–H": 1.08, "C–O": 1.22, "C–C": 1.36, "C–Br": 1.89}, "neighbours": {"C1, C8 and C9": "1 H at 1.08 Å and 2 C at 1.38 to 1.40 Å (C–C–C 119 to 120°)", "C2 and C10": "1 H at 1.08 to 1.10 Å, 1 O at 1.22 to 1.33 Å and 1 C at 1.36 to 1.47 Å (O–C–C 124°)", "C3 and C4": "3 C at 1.36 to 1.47 Å", "C5 and C6": "1 O at 1.23 to 1.37 Å and 2 C at 1.39 to 1.47 Å", "C7": "2 C at 1.38 and 1.40 Å (121° apart) and 1 Br at 1.89 Å", "H1, H2, H3, H4 and H5": "1 C at 1.08 to 1.10 Å", "O1 and O2": "1 C at 1.22 to 1.23 Å", "O3": "2 C at 1.33 and 1.37 Å (119° apart)", "Br": "1 C at 1.89 Å"}, "lowest_mixture_of_other_formulas": [{"formula": "C", "share_of_atoms": 0.5}, {"formula": "(H3O)Br·2H2O", "space_group": "Cc", "share_of_atoms": 0.289, "formation_energy_eV_per_atom": -0.978, "structure_is_from": "the Materials Project"}, {"formula": "(H3O)Br", "space_group": "R3m", "share_of_atoms": 0.132, "formation_energy_eV_per_atom": -0.827, "structure_is_from": "the Materials Project"}, {"formula": "CO2", "space_group": "Pa-3", "share_of_atoms": 0.079, "formation_energy_eV_per_atom": -1.384, "structure_is_from": "the Materials Project"}], "energy_above_that_mixture_meV_per_atom": 308}, "measured": ["Measured at 100 K: a = 6.574 Å, b = 6.967 Å, c = 10.350 Å, α = 71.02°, β = 85.53° and γ = 70.67° (Ishikawa, Acta Crystallographica E, 2014; COD 2239345). The relaxed volume is 3.7% smaller. In the measured cell, the relaxed fractional coordinates put every atom but H within 0.09 Å of its measured place, and every H within 0.23 Å. A measured place of H is often rough, above all where it was found with X-rays, which hardly see H and put it too near the atom that it is bonded to.", "Measured: volume 11.13 Å³/atom (100 K, diffraction)."], "notes_on_the_results": {"notes": ["DFT reaches this structure both by itself and after a learned potential has taken the relaxation's first steps. No distortion of lower symmetry was looked for, except any that an order of spins or orbitals brings, so the crystal may be unstable against one.", "The strongest bonds, judged by their lengths, form separate C₁₀H₅O₃Br groups, and the shortest contact between those is H–O at 2.34 Å. Between atoms other than H it is O–O at 3.02 Å.", "No moments survive from a start with parallel spins.", "The band gap is indirect, from the zone-boundary point k = (0.5, 0, 0) to a point near k = (0.24, 0.34, 0.03). The least direct gap lies at a point near k = (0.28, 0.33, 0). Here k is in the reciprocal axes of the conventional cell."]}, "run_times": {"relaxation_and_ground_state": ["The learned potential PET-MAD, first guess at the structure, which DFT may not use (38 atoms): 34 s on 4 vCPUs (AMD EPYC).", "r²SCAN+rVV10 single point, 2 runs (38 atoms, 24 k-points, spin-polarised): 12 to 15 s each on 16 vCPUs (Intel Xeon).", "r²SCAN+rVV10 relaxation, 5 runs (38 atoms): from 5 s (24 k-points, 2 steps) to 25 s (24 k-points, 16 steps) on 16 vCPUs, summing to 77 s.", "r²SCAN+rVV10 single point with band energies, 2 runs (38 atoms, 24 k-points): 14 s (bands at 45 k-points) and 29 s (bands at 104 k-points) on 16 vCPUs (Intel Xeon).", "Together these used 41 vCPU-minutes."]}}